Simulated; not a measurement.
{"formula": "CaAl2(CO3)2(OH)4·4H2O", "space_group": "P-1", "property": "band gap", "method": {"name": "HSE06, without phonons or spin–orbit coupling, but for the values that name the coupling", "program": "dft"}, "structure": {"cell": {"a": 5.628, "b": 6.351, "c": 14.445, "alpha": 82.28, "beta": 84.13, "gamma": 85.4}, "sites": [["Ca", "2i", 0.1888, 0.391, 0.3956], ["Al", "2i", 0.0553, 0.3051, 0.7986], ["Al", "2i", 0.4472, 0.697, 0.2015], ["H", "2i", 0.0975, 0.9951, 0.3114], ["H", "2i", 0.0931, 0.827, 0.4492], ["H", "2i", 0.1287, 0.909, 0.6315], ["H", "2i", 0.1491, 0.2522, 0.0396], ["H", "2i", 0.1833, 0.0138, 0.1688], ["H", "2i", 0.2188, 0.391, 0.1804], ["H", "2i", 0.2637, 0.5771, 0.8634], ["H", "2i", 0.3027, -0.0046, 0.8612], ["H", "2i", 0.3161, 0.712, 0.4929], ["H", "2i", 0.3653, 0.6942, 0.7196], ["H", "2i", 0.4107, 0.2319, 0.0711], ["H", "2i", 0.4351, 0.9245, 0.7084], ["C", "2i", 0.2415, 0.7393, 0.0272], ["C", "2i", 0.3456, 0.3263, 0.62], ["O", "2i", 0.0274, 0.7258, 0.0693], ["O", "2i", 0.0448, 0.0637, 0.3692], ["O", "2i", 0.1337, 0.3494, 0.6629], ["O", "2i", 0.1428, 0.6992, 0.4912], ["O", "2i", 0.1732, 0.8873, 0.2171], ["O", "2i", 0.2068, 0.4961, 0.2255], ["O", "2i", 0.2403, 0.2299, 0.0947], ["O", "2i", 0.2834, 0.5013, 0.8078], ["O", "2i", 0.2719, 0.7647, 0.9382], ["O", "2i", 0.319, 0.1044, 0.8065], ["O", "2i", 0.3764, 0.2932, 0.5353], ["O", "2i", 0.4316, 0.8067, 0.6714], ["O", "2i", 0.4266, 0.7269, 0.0736], ["O", "2i", 0.469, 0.6594, 0.3347]], "relaxed_in": "r²SCAN+rVV10", "starting_structure": "a calculated one from the Materials Project"}, "values": {"band_gap_eV": 7.26, "gap_type": "direct", "valence_top_at": "Γ", "conduction_bottom_at": "Γ", "least_direct_gap_eV": 7.26, "band_gap_with_spin_orbit_eV": 7.26}, "ground_state": {"method": "r²SCAN+rVV10", "program": "dft", "energy_above_hull_meV_per_atom": 0, "band_gap_eV": 5.89, "magnetic_order": "none"}, "notes_on_the_results": {"notes": ["Spin–orbit coupling doesn't change the gap in r²SCAN on this structure, and so is taken not to change HSE06's."], "on_the_method": {"known_error": "In our tests on 19 crystals other than halides to which it gave over 6 eV, HSE06 missed the measured gap, mostly an edge of absorption, by 0.65 eV on average, and was usually too narrow."}}, "run_times": {"this_property": ["HSE06 single point with band energies (62 atoms, 12 k-points, bands at 6 k-points): 44 s on 16 vCPUs (AMD EPYC).", "r²SCAN single point, 2 runs (62 atoms): 10 s (24 k-points) and 30 s (80 k-points) on 16 vCPUs (AMD EPYC).", "r²SCAN single point with band energies, 2 runs (62 atoms, 24 k-points): 12 s (bands at 7 k-points) and 40 s (bands at 68 k-points) on 16 vCPUs (AMD EPYC).", "r²SCAN+SOC single point with band energies (62 atoms, 24 k-points, with a search for the band edges over many further k-points): 43 s on 16 vCPUs (AMD EPYC).", "Together these used 48 vCPU-minutes.", "Of these, the runs added for a study of the band edges with spin–orbit coupling (methods run: r²SCAN, r²SCAN+SOC) used 36 vCPU-minutes.", "A calculation may also rest on runs that weren't added for it."]}}